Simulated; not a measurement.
{"formula": "Sr5YSe6", "space_group": "C2/m", "property": "surface energy and work function", "of": {"face": "(1 0 -1)", "termination": "Se, with Sr5YSe4 at 0.12 Å beneath it as cut"}, "method": {"name": "r²SCAN+rVV10 on a slab", "program": "dft", "known_error": "In our r²SCAN tests, work functions were 0.2 eV too low on average and up to 0.7 (37 faces of 16 crystals), and five elements' mean surface energies within 21% of measurement; compounds' are untested."}, "notes": ["The surface stress is rough: in our test on one face of a metal, it went from 0.8 to 1.9 N/m with the mesh and the thickness.", "The cut breaks 8.9 Sr–Se (3.07 to 3.19 Å) and 1.8 Y–Se (2.94 Å) bonds per nm², for the two new faces together.", "The slab is bare and stoichiometric. A learned potential (PET-OMat) chose its cut and starting positions, from which r²SCAN+rVV10 relaxed it. A reconstruction may have been missed, and no other thickness was tried."], "caution": "Some of these results are doubtful; see the notes after them.", "structure": {"cell": {"a": 7.519, "b": 13.007, "c": 7.511, "beta": 109.51}, "sites": [["Sr", "2a", 0, 0, 0], ["Sr", "4g", 0, 0.3302, 0], ["Sr", "4h", 0, 0.166, 0.5], ["Y", "2d", 0, 0.5, 0.5], ["Se", "4i", 0.2624, 0, 0.7423], ["Se", "8j", 0.2399, 0.3403, 0.7409]], "relaxed_in": "r²SCAN+rVV10", "starting_structure": "a calculated one from the Alexandria database", "slab": {"atoms": 48, "thickness_A": 12.3, "surface_cell": {"a": 8.67, "b": 13.01, "gamma": 90.0}}}, "values": {"surface_energy_J_per_m2": 0.56, "work_function_eV": 1.93, "tensile_surface_stress_averaged_over_directions_N_per_m": 0.8, "outer_atoms_move_out_from_slab_middle_A": {"Se": 0.02}}, "ground_state": {"method": "r²SCAN+rVV10", "program": "dft", "energy_above_hull_meV_per_atom": 24, "magnetic_order": "none"}, "notes_on_the_results": {"notes": ["Those differ slightly, which adds to the error of any difference between the runs, and can by itself fail a check.", "The remaining notes are on the crystal's structure and ground state.", "The ground state's Fermi level lies about 0.7 eV above a gap of about 2.3 eV, with 1 electron between them for every 12 atoms."]}, "run_times": {"this_property": ["The learned potential PET-OMat, first guess at the structure, which DFT may not use (12 atoms): 8 s on 4 vCPUs (AMD EPYC).", "The learned potential PET-OMat, screening and relaxations of candidate slabs, 3 runs (at most 112 atoms): from 27 s (1 face) to 2.9 min (17 faces) on 16 vCPUs (AMD EPYC), summing to 4.2 min.", "r²SCAN+rVV10 relaxation in a fixed cell, 3 runs (cell with vacuum, 5 steps): from 18 s (24 atoms, 25 k-points) to 2.5 min (48 atoms, 12 k-points) on 16 vCPUs, summing to 3.5 min.", "r²SCAN+rVV10 single point, 5 runs: from 71 s (48 atoms, 35 k-points, cell with vacuum) to 2.1 min (48 atoms, 30 k-points, cell with vacuum) on 16 vCPUs, summing to 8.0 min.", "r²SCAN+rVV10 single point (24 atoms, 64 k-points, cell with vacuum): 2.7 min on 16 vCPUs (Intel Xeon).", "Together these used 4.9 vCPU-hours.", "These runs were for 3 cuts of its faces together."]}}